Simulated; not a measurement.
{"property": "how strain changes a point defect's energies", "host": "orthorhombic NiSi", "formula": "NiSi", "defect": "Mg on a site of Ni", "symbol": "Mg_Ni", "method": "Plane-wave PAW DFT, in a supercell of 96 sites with 4×4×4 k-points, Methfessel–Paxton smearing of 0.2 eV and the defect's own symmetry, at 0 K and without vibrations, dispersion or spin–orbit coupling. It started on that site and was rattled and relaxed, and no other site was searched. PBEsol relaxed the atoms to 0.005 eV/Å without strain, and to 0.01 at each strain of the series. r²SCAN and RPBE each moved the atoms again, without strain. Each method has its own lattice and elastic constants, and its cutoff's middle is 390 eV in PBEsol, 570 eV in r²SCAN and 390 eV in RPBE. Each relaxed cell was searched for lower electronic states of that symmetry. A strained one starts from the unstrained structure and magnetic order, so another form may come lower under strain. Dipoles come from the stress less the perfect supercell's, averaged over the defect's own symmetry.", "known_error": "On about 4×4×4 k-points the main method (PBEsol, or RPBE in Fe, Co and Ni) missed 63 measured volumes of solutes and vacancies in elemental metals by just over 25% of their mean size on average, with every clear sign right, which narrowly fails a mark that was set beforehand. It was worst in iron and for both vacancies that were checked, whose contractions came out about twice the measured ones. No compound was checked. The series' departures from straight lines depend on the k-mesh, and are unsure.", "definitions": "Strain and stress are positive in tension. The conventional cell's a lies along x and its b in the plane of x and y, and tensors are listed as xx, yy, zz, yz, xz and xy. The elastic dipole is minus the formation energy's slope in the strain, with the atoms' chemical potentials fixed. The relaxation volume is that energy's slope in the pressure, where 1 Å³ is 6.24 meV/GPa. It's the crystal's change of volume at a fixed number of sites. An atom's listed neighbours are only its nearest, and may leave out bonds that are over about a tenth longer. Under biaxial strain the crystal is a film on the named plane with a free face, and under uniaxial stress a bar along the named direction with free sides, both by linear elasticity.", "notes": ["In this host the slopes under biaxial strain or uniaxial stress depend on the k-mesh, and are rough. In four repeats on a finer k-mesh in this host, a slope under biaxial strain or uniaxial stress moved by 12 to 43% of its record's largest."], "host_crystal": {"space_group": "Pnma", "a_b_c_Å": {"PBEsol": [5.099, 3.359, 5.511], "r²SCAN": [5.111, 3.345, 5.568], "RPBE": [5.213, 3.378, 5.667]}, "volume_per_atom_Å3": {"PBEsol": 11.8, "r²SCAN": 11.9, "RPBE": 12.48}, "bulk_modulus_GPa": {"PBEsol": 182, "r²SCAN": 179, "RPBE": 156}, "elastic_constants_in_PBEsol_GPa": {"C11": 294, "C12": 178, "C13": 100, "C22": 244, "C23": 165, "C33": 246, "C44": 119, "C55": 142, "C66": 141}}, "structure_in_PBEsol": {"point_group_within_0.04_Å": "m", "in_words": "One Mg has 6 Si at 2.45 to 2.61 Å and 4 Ni at 2.57 to 2.72 Å, and lies 0.17 Å from a site of Ni, which in the perfect crystal has 6 neighbours at a mean 2.33 Å.", "nearest_atoms_Å": ["Mg 0.00 0.00 0.00", "Si -1.91 0.00 -1.53", "Si 1.65 1.83 -0.47", "Si 1.65 -1.83 -0.47", "Si -1.09 -1.74 1.52", "Si -1.09 1.74 1.52", "Ni 2.44 0.00 0.81", "Si 0.83 0.00 2.48", "Ni -0.15 1.70 -1.95", "Ni -0.15 -1.70 -1.95", "Ni -2.59 0.00 0.81"]}, "Bader_charges_and_volumes_in_PBEsol": "Mg +1.54 e and 5.0 Å³; the perfect host's Ni -0.57 e and 12.2 Å³; the perfect host's Si +0.57 e and 11.4 Å³", "elastic_dipole_eV": {"PBEsol": [12.0, 12.3, 10.2, 0.0, -0.8, 0.0], "r²SCAN": [12.1, 12.3, 10.6, 0.0, -0.8, 0.0], "RPBE": [10.9, 11.1, 9.7, 0.0, -0.8, 0.0]}, "relaxation_volume_Å3": {"PBEsol": 9.9, "r²SCAN": 10.3, "RPBE": 10.7}, "slopes_of_the_formation_energy": {"meV_per_%_of_biaxial_strain": {"(0 0 1)": {"PBEsol": -133, "r²SCAN": -138, "RPBE": -123}}, "meV_per_%_of_strain_under_uniaxial_stress": {"[1 0 0]": {"PBEsol": -33, "r²SCAN": -35, "RPBE": -28}}}, "agreement_of_the_methods": "Each of the defect's volumes and slopes has 3 methods. Of the 3 that aren't close to zero, they agree on every sign, and their range is a median 11% of the largest size.", "series_in_PBEsol": {"hydrostatic_pressure": {"volume_change_%": [-1.5, 0.0, 1.5], "pressure_GPa": [2.82, 0.0, -2.63], "defect": {"change_in_formation_energy_meV": [168, 0, -167], "mean_distance_from_Mg_to_its_6_nearest_Si_Å": [2.516, 2.531, 2.546]}}, "biaxial_strain_on_(0 0 1)": {"strain_%": [-2.0, -1.0, 0.0, 1.0, 2.0], "stress_GPa": [-6.68, -3.2, 0.0, 2.91, 5.59], "volume_change_per_unit_strain": 0.92, "defect": {"change_in_formation_energy_meV": [227, 124, 0, -136, -272], "mean_distance_from_Mg_to_its_6_nearest_Si_Å": [2.505, 2.517, 2.531, 2.545, 2.559]}}, "uniaxial_stress_along_[1 0 0]": {"strain_%": [-1.0, 0.0, 1.0], "stress_GPa": [-1.74, 0.0, 1.46], "volume_change_per_unit_strain": 0.32, "defect": {"change_in_formation_energy_meV": [33, 0, -37], "mean_distance_from_Mg_to_its_6_nearest_Si_Å": [2.528, 2.531, 2.533]}}}, "run_times": ["PBEsol relaxation, in the DFT code (96 atoms): 19 s on 32 vCPUs (AMD EPYC).", "PBEsol relaxation and search for lower states of the perfect supercell, in the DFT code (96 atoms): 40 s on 32 vCPUs (AMD EPYC).", "PBEsol relaxation and search for lower states, in the DFT code (96 atoms): 173 s on 32 vCPUs (AMD EPYC).", "PBEsol relaxations and searches for lower states under strain of the perfect supercell, in the DFT code, 3 runs (96 atoms): 86 to 167 s each on 32 vCPUs (AMD EPYC).", "PBEsol relaxations and searches for lower states under strain, in the DFT code, 3 runs (96 atoms): 428 to 1,154 s each on 32 vCPUs (AMD EPYC, Intel Xeon).", "r²SCAN relaxation and search for lower states of the perfect supercell, in the DFT code (96 atoms): 93 s on 32 vCPUs (AMD EPYC).", "r²SCAN relaxation and search for lower states, in the DFT code (96 atoms): 491 s on 32 vCPUs (Intel Xeon).", "RPBE relaxation and search for lower states of the perfect supercell, in the DFT code (96 atoms): 44 s on 32 vCPUs (AMD EPYC).", "RPBE relaxation and search for lower states, in the DFT code (96 atoms): 220 s on 32 vCPUs (AMD EPYC)."]}